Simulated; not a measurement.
{"formula": "Rb2Cr2O7", "space_group": "P2_1/c", "property": "effective masses", "method": {"name": "r²SCAN without spin–orbit coupling or phonons, as the bare bands' conductivity masses, averaged over each edge's carriers at 300 K", "program": "The DFT code and BoltzTraP2 26.3.1"}, "notes": ["A carrier's mass is the harmonic mean over directions.", "The distance to the next band is the least at one k-point, among the states within 0.1 eV of the edge.", "A density-of-states mass gives the effective density of states at 300 K, and can lie under the conductivity mass where a band isn't parabolic.", "Values are capped at 50 mₑ. A heavier mass is only rough, and the interpolation's noise can make it far too light.", "Coordinates of k are in the reciprocal axes of the conventional cell.", "The remaining notes are on the crystal's structure and ground state.", "In a chromate or an alkali metal's vanadate, the gap in r²SCAN can be too wide, as four were by 15 to 23% in our tests."], "caution": "Some of these results are doubtful; see the notes after them.", "structure": {"cell": {"a": 7.678, "b": 7.616, "c": 15.233, "beta": 116.19}, "sites": [["Rb", "4e", 0.0157, 0.1178, 0.1574], ["Rb", "4e", 0.4393, 0.7278, 0.6376], ["Cr", "4e", 0.1003, 0.1636, 0.4186], ["Cr", "4e", 0.4928, 0.2128, 0.6089], ["O", "4e", 0.0203, 0.7088, 0.5438], ["O", "4e", 0.0326, 0.5036, 0.143], ["O", "4e", 0.1713, 0.2234, 0.8508], ["O", "4e", 0.3083, 0.0816, 0.5205], ["O", "4e", 0.3608, 0.5847, 0.807], ["O", "4e", 0.3953, 0.1521, 0.1557], ["O", "4e", 0.3952, 0.6799, 0.4414]], "relaxed_in": "r²SCAN", "starting_structure": "a measured one from the Crystallography Open Database"}, "values": {"electron_mass_mₑ": 36, "electron_masses_by_direction_mₑ": {"at 2° from a": 21, "along b": 45, "at 2° from the normal to the ab plane": "over 50"}, "electron_density_of_states_mass_mₑ": 20, "effective_density_of_conduction_states_at_300_K_per_cm3": 2.3e+21, "conduction_bottom_at": "near k = (0, 0.41, 0)", "distance_to_the_next_conduction_band_eV": 0.0, "hole_mass_mₑ": 45, "hole_masses_by_direction_mₑ": {"along b": 21, "at 4° from a": "over 50", "at 4° from the normal to the ab plane": "over 50"}, "hole_density_of_states_mass_mₑ": 23, "effective_density_of_valence_states_at_300_K_per_cm3": 2.7e+21, "valence_top_at": "near k = (0, 0.41, 0)", "distance_to_the_next_valence_band_eV": 0.0}, "ground_state": {"method": "r²SCAN", "program": "dft", "energy_above_hull_meV_per_atom": 0, "magnetic_order": "none"}, "notes_on_the_results": {"notes": ["Electrons, whose edge lies at a point near k = (0, 0.41, 0): 20.9 mₑ at 2° from a, 44.8 along b and 71 at 2° from the normal to the ab plane, with a harmonic mean of 35.6. Their density-of-states mass, with all bands and valleys, is 20.2 mₑ. At the edge's own wavevector, the next band lies 0.01 eV higher. Among the states within 0.1 eV of the edge, that vertical distance falls to zero.", "Holes, whose edge lies at a point near k = (0, 0.41, 0): 21.3 mₑ along b, 71 at 4° from a and 190 at 4° from the normal to the ab plane, with a harmonic mean of 45.2. Their density-of-states mass, with all bands and valleys, is 22.6 mₑ. Two bands meet at the edge, to within 5 meV.", "A check of the slopes at some points suggests that the interpolation makes the electrons about 11% too heavy."], "on_the_method": {"known_error": "We have no test on bands as narrow as its electrons' and holes', whose masses depend strongly on the functional, and whose real carriers often hop as small polarons."}}, "run_times": {"this_property": ["r²SCAN single point with band energies, 5 runs (44 atoms, 12 k-points): from 8 s (bands at 1 k-point) to 3.5 min (bands at 320 k-points) on 16 vCPUs (Intel Xeon), summing to 8.4 min.", "BoltzTraP2, band interpolation and Boltzmann transport (44 atoms, 26 bands, 79 irreducible k-points): 4 s on 4 vCPUs (Intel Xeon).", "Together these used 2.3 vCPU-hours."]}}